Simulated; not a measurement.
{"formula": "Co2Pt7", "space_group": "Fmmm", "property": "Raman spectrum", "method": {"name": "harmonic modes at Γ, from force constants by displacements in r²SCAN", "program": "The DFT code, with our own scripts for the modes and their symmetries", "known_error": "In our tests on 8 metals, half of 23 measured Raman lines were met within 2.1%, but three were 13 to 15% off."}, "notes": ["The lines' areas aren't calculated.", "Scattering by magnons is left out.", "The k-points can move a metal's low modes far: in our tests a denser mesh raised one by half in one metal, and made a large imaginary one real in another.", "The values leave out spin–orbit coupling.", "The remaining notes are on the crystal's structure and ground state.", "r²SCAN can give a metal moments that are too large, or that the real one lacks, and can choose the wrong order."], "caution": "Some of these results are doubtful; see the notes after them.", "structure": {"cell": {"a": 3.855, "b": 11.635, "c": 11.658}, "sites": [["Co", "8h", 0, 0.3316, 0], ["Pt", "4a", 0, 0, 0], ["Pt", "8i", 0, 0, 0.3358], ["Pt", "16m", 0, 0.1696, 0.159]], "relaxed_in": "r²SCAN", "starting_structure": "a guess, made by putting other elements into another crystal's structure, and relaxing or resizing it with learned potentials"}, "values": {"lines_allowed_by_symmetry": 12, "strongest_line_cm-1": null, "strongest_line_percent_of_area": null, "strongest_line_efficiency_1e-9_per_cm_per_sr": null, "total_efficiency_1e-9_per_cm_per_sr": null, "lines": [{"frequency_cm-1": 92, "symmetry": "B3g", "kinetic_energy_and_motion": "Pt 100%"}, {"frequency_cm-1": 94, "symmetry": "B2g", "kinetic_energy_and_motion": "Pt 100%"}, {"frequency_cm-1": 99, "symmetry": "B3g", "kinetic_energy_and_motion": "Pt 100%"}, {"frequency_cm-1": 118, "symmetry": "Ag", "kinetic_energy_and_motion": "Pt 83%, Co 17%"}, {"frequency_cm-1": 134, "symmetry": "B3g", "kinetic_energy_and_motion": "Pt 91%"}, {"frequency_cm-1": 137, "symmetry": "B1g", "kinetic_energy_and_motion": "Pt 65%, Co 35%"}, {"frequency_cm-1": 157, "symmetry": "Ag", "kinetic_energy_and_motion": "Pt 100%"}, {"frequency_cm-1": 159, "symmetry": "Ag", "kinetic_energy_and_motion": "Pt 58%, Co 42%"}, {"frequency_cm-1": 160, "symmetry": "B2g", "kinetic_energy_and_motion": "Pt 100%"}, {"frequency_cm-1": 190, "symmetry": "B1g", "kinetic_energy_and_motion": "Co 65%, Pt 35%"}, {"frequency_cm-1": 194, "symmetry": "Ag", "kinetic_energy_and_motion": "Pt 60%, Co 40%"}, {"frequency_cm-1": 194, "symmetry": "B3g", "kinetic_energy_and_motion": "Co 91%"}], "optical_modes_by_where_symmetry_allows_them": {"Raman": "4Ag + 2B1g + 2B2g + 4B3g", "infrared": "4B1u + 4B2u + 3B3u", "neither Raman nor infrared": "Au"}}, "ground_state": {"method": "r²SCAN", "program": "dft", "energy_above_hull_meV_per_atom": 0, "magnetic_order": "ferromagnetic"}, "notes_on_the_results": {"notes": ["In r²SCAN the crystal has no gap, so any laser would be in resonance.", "The forces are far from proportional to the displacements, so these frequencies are rough.", "Its harmonic spectrum, by frozen waves, isn't settled, since shifts of the atoms by about 0.003 Å changed the energy or the moments by more than harmonic forces allow. So its stability isn't known, and the same may have spoilt the numbers here."]}, "run_times": {"this_property": ["r²SCAN finite-difference Γ-point phonons with their ground state, with its SCF unconverged (9 atoms, 648 k-points, spin-polarised): 34 min on 16 vCPUs (AMD EPYC).", "r²SCAN finite-difference Γ-point phonons with their ground state (9 atoms, 648 k-points, spin-polarised): 4.5 h on 16 vCPUs (AMD EPYC).", "Together these used 80 vCPU-hours."]}}